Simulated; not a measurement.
{"formula": "Rb4BiH", "space_group": "Cmcm", "property": "Bader charges", "method": {"name": "r²SCAN+rVV10, with Bader's analysis of the density", "program": "our DFT code", "known_error": "In our tests on over 100 crystals, our DFT code's and VASP's mean charges of an element differed by 0.01 e in the median, and by about 0.3 e at most, in perchlorates, where our DFT code's match a calculation with all the electrons."}, "notes": ["A Bader charge is not an oxidation state: in a salt it's usually smaller, and in an alloy it also counts how the atoms share the space.", "Our own script averages the atoms' charges, and gives any maximum of the density on a bond between two like atoms of a non-metal or metalloid to those atoms.", "The values leave out spin–orbit coupling.", "The remaining notes are on the crystal's structure and ground state.", "Without spin–orbit coupling, the gap in r²SCAN+rVV10 of a compound of Pb, Bi or Po can be far wider than the real one, as it is in PbTe and Bi₂Te₃.", "With spin–orbit coupling a gap in r²SCAN+rVV10 is usually too narrow, so it needn't be nearer the real one than the gap without."], "structure": {"cell": {"a": 6.114, "b": 19.409, "c": 7.965}, "sites": [["Rb", "4a", 0, 0, 0], ["Rb", "4c", 0, 0.4254, 0.25], ["Rb", "8f", 0, 0.1927, 0.0088], ["Bi", "4c", 0, 0.6254, 0.25], ["H", "4c", 0, 0.9016, 0.25]], "relaxed_in": "r²SCAN+rVV10", "starting_structure": "a calculated one from the Alexandria database"}, "values": {"mean_charges_e": {"Rb": 0.69, "Bi": -1.99, "H": -0.77}, "mean_basin_volumes_Å3": {"Rb": 33.8, "Bi": 83.5, "H": 17.8}}, "ground_state": {"method": "r²SCAN+rVV10", "program": "our DFT code", "energy_above_hull_meV_per_atom": 17, "magnetic_order": "none"}, "run_times": {"this_property": ["Our DFT code, r²SCAN+rVV10 single point with Bader charges (12 atoms, 96 k-points): 41 s on 4 vCPUs (Intel Xeon)."]}}